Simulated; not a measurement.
{"formula": "YAgTe2", "space_group": "P3m1", "property": "lattice thermal conductivity", "of": {"temperature_K": 600}, "method": {"name": "the phonons' Boltzmann equation with three-phonon, four-phonon and isotope scattering, and wave-like tunnelling between branches, on forces from r²SCAN+rVV10", "program": "The DFT code, phono3py 4.13 and FourPhonon 1.3, with our own scripts for the force constants", "known_error": "In our tests near 300 K, some in PBEsol, crystals that were too anharmonic for this method or had imaginary modes came out at 0.3 to 4 times the measured value."}, "notes": ["The crystal is taken as perfectly ordered, and any mixing of its elements on one kind of site, as in a solid solution, would usually lower the conductivity, and greatly if their masses differ widely.", "An element's sites are numbered in the order in which the structure lists them.", "Wavevectors q are in the reciprocal axes of the conventional cell.", "The values leave out spin–orbit coupling.", "The remaining notes are on the crystal's structure and ground state.", "r²SCAN+rVV10 puts Cu's and Ag's filled d levels too high, so such a compound's gap is typically 0.6 to 1.1 eV too narrow, and can close.", "With spin–orbit coupling a gap in r²SCAN+rVV10 is usually too narrow, so it needn't be nearer the real one than the gap without."], "caution": "Some of these results are doubtful; see the notes after them.", "values": {"conductivity_W_per_m_K": null}, "structure": {"cell": {"a": 4.459, "c": 7.276}, "sites": [["Ag", "1a", 0, 0, 0], ["Y", "1b", "1/3", "2/3", 0.4011], ["Te", "1a", 0, 0, 0.6241], ["Te", "1c", "2/3", "1/3", 0.1536]], "relaxed_in": "r²SCAN+rVV10", "starting_structure": "a calculated one from the Alexandria database"}, "ground_state": {"method": "r²SCAN+rVV10", "program": "dft", "energy_above_hull_meV_per_atom": 31, "magnetic_order": "none"}, "notes_on_the_results": {"notes": ["The conductivity isn't settled, since in displacements as large as thermal motion's at 600 K the cubic forces are 34.6% of the harmonic ones, and we trust force constants of the lattice at rest only up to 30%. The fitted force constants give no imaginary phonon.", "Its phonons' widths are on average 14.2% of their frequencies, where we trust this perturbation theory only up to 8%. The solution itself came to 0.51 W/(m K), as a mean over directions. That and the figures below may be far off, and count as no values. In our tests, crystals that were too anharmonic mostly came out at 0.4 to 0.9 times their measured conductivities, but CuI at 4 times. The force constants were fitted to the forces in 150 randomly displaced supercells, with Born charges found by perturbation theory with r²SCAN.", "By direction, the solution came to 0.58 W/(m K) in the plane of a and b, and 0.39 along c.", "The heat capacity is 1.31 MJ/(m³ K). In displacements as large as classical thermal motion's, the cubic forces are 35% of the harmonic ones. The strongest bonds set that figure, which says little of a loosely held atom. Over all the modes, most of which carry little heat, the phonons' widths are on average 14.2% of their frequencies. Four-phonon collisions make 38% of the scattering of those that carry the heat.", "Half of the heat is carried by phonons below 21 cm⁻¹, and nine tenths below 102, in a spectrum that reaches 195. Half is carried by free paths of over 9.1 nm, in modes that hold 0.62% of the heat capacity. Half is carried by phonons that are faster than 1.5 km/s, and half by those that live longer than 4.7 ps. These medians follow whichever modes still carry the heat, so more scattering can raise them.", "By frequency, in steps of 20 cm⁻¹ from zero, the shares of the heat are 48, 26, 10, 5, 1, 2, 2 and 3%, with 3% above 160. By branch, counted from the lowest at each wavevector, the first 6 carry 23, 31, 30, 2, 4 and 1%, and the other 6 together 10%.", "These are the 8 modes with the largest shares of the heat on this mesh of 3,971 wavevectors, each with its number of equivalent wavevectors, its frequency, speed and lifetime, and their joint share: branch 3 at q = (1/19, 0, 0), ×6, 16 cm⁻¹, 3.5 km/s, 21 ps, 7.1%; branch 2 at q = (1/19, 0, 0), ×6, 8 cm⁻¹, 1.7 km/s, 50 ps, 3.9%; branch 1 at q = (1/19, 0, 0), ×6, 5 cm⁻¹, 1.1 km/s, 89 ps, 3.2%; branch 3 at q = (0, 1/19, 1/11), ×6, 20 cm⁻¹, 3.1 km/s, 14 ps, 3.1%; branch 2 at q = (1/19, 0, 1/11), ×6, 10 cm⁻¹, 1.7 km/s, 34 ps, 2.3%; branch 1 at q = (1/19, 0, 1/11), ×6, 9 cm⁻¹, 1.5 km/s, 42 ps, 2.3%; branch 3 at q = (0, 0, 1/11), ×2, 14 cm⁻¹, 3.4 km/s, 22 ps, 2.3%; branch 2 at q = (0, 1/19, 1/11), ×6, 10 cm⁻¹, 1.6 km/s, 32 ps, 1.9%. The modes nearest Γ also stand for the longer waves that the mesh misses, so their shares, and those of the lowest frequencies, depend on the mesh. The four-phonon rates are sampled at random, so the lifetime and share of a mode that is scattered mostly that way can be far off.", "It would be 44% higher without four-phonon scattering, the same with one isotope of each element, and the same by relaxation times, which treat every collision as resisting the flow. Tunnelling between modes gives 35% of it, or 0.18 W/(m K), which is left out of the shares of the heat above. Our own correction for the longest sound waves, which phono3py's mesh samples poorly, gives 8% of the conductivity. In grains of 100 nm, whose walls scatter every phonon, it is 0.45 W/(m K), or 88% as much. That includes 0.18 W/(m K) of tunnelling, which was calculated again with the walls' scattering added to the modes' widths. Of the heat in those grains, tunnelling aside, half is carried below 27 cm⁻¹ and nine tenths below 120, and the lowest three branches carry 80%. With tunnelling, the conductivity within such a grain is 0.51 W/(m K) along a, 0.51 along b and 0.33 along c. Tunnelling isn't calculated again for the mean values without four-phonon scattering and with one isotope of each element, but is held at 0.18 W/(m K).", "By the fitted force constants, the lowest optical mode at Γ is 56 cm⁻¹, moving the atoms mostly perpendicular to c, with 49% of its kinetic energy on Ag, 38% on Te (33% on Te1) and 13% on Y; and the lowest mode of the waves that double the cell, at A, is 15 cm⁻¹, moving the atoms mostly perpendicular to c, with 52% of its kinetic energy on Te (26% on Te1 and 26% on Te2), 29% on Ag and 18% on Y. Under 40 cm⁻¹ the fit can be off by tens of cm⁻¹, and can hide a weak instability. A mode can be low because its atoms are heavy, so these shares needn't show which atom is held most loosely.", "At 600 K its phonons are strongly damped. Heat then also shifts their frequencies, which is left out, and can change the value by a third or more.", "A separate calculation of its harmonic spectrum, by frozen waves, found no imaginary mode at its own wavevectors.", "The remaining notes are on the crystal's structure and ground state.", "Another structure of this formula, one from the Materials Project in space group P-42_1m, lies 29 meV per atom below the crystal."]}, "run_times": {"this_property": ["Drawing of randomly displaced supercells: 1 s on 4 vCPUs (AMD EPYC).", "r²SCAN+rVV10 single point, 82 runs: from 5 s (28 atoms, 8 k-points) to 49 s (32 atoms, 12 k-points) on 16 vCPUs, summing to 15 min.", "r²SCAN+rVV10 single point, 72 runs: from 13 s (16 atoms, 12 k-points) to 43 s (24 atoms, 2×2×2 k-mesh) on 4 vCPUs, summing to 31 min.", "r²SCAN DFPT permittivity and Born charges with their ground state (4 atoms, 144 k-points, 405-point k-mesh for the density and further k-points of its own for the field's response): 67 s on 4 vCPUs (AMD EPYC).", "phono3py and FourPhonon, phonon Boltzmann transport with three-phonon scattering and randomly sampled four-phonon processes, after a fit of force constants to given forces (4 atoms, 3,971 three-phonon q-points): 4.2 min on 16 vCPUs (Intel Xeon).", "Together these used 7.2 vCPU-hours."]}}